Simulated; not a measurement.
{"film": "amorphous In–Ga–Zn oxide (In:Ga:Zn = 1:4:1)", "defect": "an oxygen vacancy", "method": "Plane-wave PAW DFT in VASP 6.6.1, with the potentials In_d, Ga_d_GW, Zn, O and H, at 450 eV, in a periodic amorphous cell of about 72 metal atoms, made self-consistent at the one k-point (¼, ¼, ¼). Each run begins with a rough one in PBEsol, which in a charged cell gives a BRMIX warning, as it starts from neutral atoms. Every run is a single point at a structure that r²SCAN relaxed in our DFT code, in a cell that a learned potential had quenched. A defect's structure is a minimum from a search about one site. It needn't be the lowest there, nor its charge the stable one. The cell has one defect for about 100 O, and a uniform background cancels any charge. Its O are matched to the perfect film's by the least movement, which also names any vacant site, and a distance from the defect is from the nearest of that site and its H. r²SCAN and LAK are meta-GGAs, and HSE06 is a screened hybrid. A quadrupole coupling, as NMR sees it, is C_Q = eQV_zz/h, where V_zz is the largest principal value in size of the electric field gradient at the nucleus, with the atoms at rest and no spin. η is that tensor's asymmetry, from 0 to 1, and near 1 the sign of C_Q means little. Q is 2.85783 for ²H, −25.58 for ¹⁷O, 772 for ¹¹⁵In, 107 for ⁷¹Ga and 122 for ⁶⁷Zn, in mb (Pyykkö, Mol. Phys. 116, 1328, 2018), the last good to 8%. The cores are frozen, so their polarisation is left out. The atoms described are any H, any hydroxyl's O, the nearest metal to any H on metal and, where electrons are trapped, the nearby metal or pair of metals whose spheres gain most s electrons in r²SCAN. Beside an H, those must also match the metals that hold the electrons in our DFT code. If that leaves no O or no metal, the most changed one is added, which is that within 4 Å whose 1s level the defect moves most, up or down. In, Ga and Zn count as bonded to O within 2.65, 2.35 and 2.5 Å, and to H within 2.45, 2.2 and 2.25, and H to O within 1.3.", "film's_making": "The film is modelled by 8 cubic, periodic and stoichiometric cells of 174 atoms, with no surface and no hydrogen of their own. A learned potential cooled each from a melt, at 10 K/ps from 1,900 to 700 K, at no pressure. r²SCAN relaxed the cells to zero pressure, though a cube keeps a shear stress of about 1 GPa, and aged them: it put a vacancy (neutral, and +2) or a proton at each O, or a hydride beside each metal atom, relaxed, undid that and relaxed again, and kept any form that was over 0.04 eV lower with no O–O or metal–metal bond. A wider search can still find lower ones. A sputtered or ALD film isn't made so, and its structure may differ.", "known_errors": "Against PySCF's r²SCAN with all electrons in 11 small molecules, the gradients at In, Ga and Zn were on average 10 to 12% too small with the usual potentials, and 2 to 4% with semicore ones, which free the next s and p shells. With either they were about 4% too small at O, and 3% too large at H. In four cells of amorphous InGaZnO₄, semicore potentials raised In's by 10%, Ga's by 9% and Zn's by 4%. No value here is corrected for that. In five defects' cells with the usual potentials, a cutoff of 600 eV or four k-points moved an element's in r²SCAN by under 1% on average. No larger cell was tried, and no second code has repeated a film.", "lab_check": "Against seven measured couplings of Zn, Ga and O in crystalline oxides and hydroxides, r²SCAN's median miss was 20%, which misses our bar of 15%, LAK's 20% and HSE06's 18%. r²SCAN's were 20 to 26% too small at three Ga, 43% at the one Zn, and up to 17% too large at three O. With semicore potentials, which we tried afterwards, its median miss was 18%. We found none at In or H, or in a film.", "series": "Quadrupole couplings: oxygen vacancies in amorphous In–Ga–Zn oxide (In:Ga:Zn = 1:4:1)", "cell": {"name": "cell 7, site 161", "atoms_with_no_defect": "In12 Ga48 Zn12 O102", "side_Å": 12.89, "film's_density_g/cm³": 5.53}, "charge": "+2", "metals_about_the_vacant_site_in_the_perfect_film": "InGa3", "atoms_within_4_Å_of_the_defect_or_described_below,_by_their_numbers_in_this_cell,_xyz_in_Å": "the vacant site: 0.00 0.00 0.00; O 157: -1.23 -0.51 1.40; O 152: -0.61 1.75 -0.73; Ga 35: -1.82 0.92 0.34; Ga 12: -0.27 -1.99 0.97; Ga 50: 2.33 -0.06 0.27; O 138: 1.50 -1.49 1.15; O 165: 1.95 -0.50 -1.50; In 10: 0.61 1.05 -2.21; O 159: -0.74 -2.50 -0.82; O 93: 2.10 1.71 0.78; O 119: -2.86 -0.39 -0.76; Ga 43: -1.95 -1.54 -1.89; O 162: -0.93 -0.47 -2.96; Zn 62: -0.20 3.58 -0.10; Ga 55: 1.39 2.16 2.52; O 136: -2.48 1.75 1.99; O 124: -0.18 3.17 1.77; Zn 61: -2.33 -0.01 2.92; O 85: 2.40 2.19 -2.07; O 102: -3.27 2.11 -0.39", "about_this_form": ["The film doesn't go back once this defect is undone, so its changes include a lasting rearrangement."], "nuclei": [{"nucleus": "¹⁷O of atom 138", "is": "the most changed O within 4 Å", "neighbours_(and_how_many_O_each_metal_has)": "Ga at 1.85 Å (4 O), Ga at 1.87 Å (4 O), Ga at 1.91 Å (5 O)", "from_the_defect_Å": 2.41, "in_the_perfect_film": "Ga at 1.86 Å (5 O), Ga at 1.88 Å (5 O), Ga at 1.91 Å (5 O)", "moved_from_there_Å": 0.19, "in_the_perfect_film_in_r²SCAN": {"C_Q_MHz": 4.34, "η": 0.6}, "C_Q_MHz": {"r²SCAN": 5.7, "LAK": 5.28, "HSE06": 5.91}, "η": {"r²SCAN": 0.2, "LAK": 0.2, "HSE06": 0.22}}, {"nucleus": "⁷¹Ga of atom 50", "is": "the most changed metal within 4 Å", "neighbours": "O at 1.86, 1.86, 1.86 and 1.87 Å; nearest metal Ga at 2.86 Å", "from_the_defect_Å": 2.34, "in_the_perfect_film": "O at 1.86, 1.90, 1.92, 1.97 and 2.07 Å; nearest metal Ga at 2.85 Å", "moved_from_there_Å": 0.33, "in_the_perfect_film_in_r²SCAN": {"C_Q_MHz": -14.3, "η": 0.47}, "C_Q_MHz": {"r²SCAN": 16.4, "LAK": 16.3, "HSE06": 17.0}, "η": {"r²SCAN": 0.25, "LAK": 0.24, "HSE06": 0.24}}], "other_atoms_within_4_Å": {"columns": "the atom (and its neighbours), its distance from the defect in Å, C_Q in MHz in the perfect film in r²SCAN, the same here in r²SCAN, LAK and HSE06, and η here in r²SCAN", "rows": ["O 157 (Ga2Zn, was InGa2Zn) 1.93 -2.25 5.25 4.90 5.44 0.52", "O 152 (InGaZn, was InGaZn2) 1.99 2.22 5.23 4.90 5.43 0.42", "Ga 35 (5 O, was 6 O) 2.07 -9.3 -16.8 -16.9 -17.6 0.63", "Ga 12 (4 O, was 5 O) 2.23 15.9 11.6 11.7 12.0 0.89", "O 165 (In2Ga, was In2GaZn) 2.51 -3.61 6.47 6.12 6.66 0.66", "In 10 (6 O) 2.52 117 193 192 202 0.80", "O 159 (Ga3) 2.73 6.66 6.73 6.29 6.94 0.14", "O 93 (Ga3) 2.82 6.08 5.89 5.69 5.99 0.71", "O 119 (InGa3, was Ga3) 2.98 4.97 3.44 3.25 3.56 0.54", "Ga 43 (4 O) 3.12 4.5 5.4 5.5 5.8 0.72", "O 162 (InGa2) 3.14 4.95 5.19 4.76 5.44 0.50", "Zn 62 (4 O) 3.59 14.8 14.6 14.8 15.0 0.95", "Ga 55 (5 O) 3.60 -18.9 18.9 19.0 19.6 0.09", "O 136 (Ga3Zn) 3.63 -3.04 3.67 3.53 3.77 0.74", "O 124 (Ga2Zn2) 3.64 -1.56 -2.47 -2.42 -2.49 0.58", "Zn 61 (4 O) 3.74 -22.4 21.5 21.9 21.7 0.77", "O 85 (InGaZn) 3.85 4.71 5.18 4.90 5.34 0.48", "O 102 (Ga3Zn) 3.91 -2.31 2.17 2.10 2.17 0.39"]}, "run_times": ["r²SCAN ground state, with core levels and field gradients, in VASP, 2 runs (173 to 174 atoms): 877 to 881 s each on 16 vCPUs (AMD EPYC).", "LAK ground state, with core levels and field gradients, in VASP (173 atoms): 701 s on 16 vCPUs (Intel Xeon).", "HSE06 ground state, with core levels and field gradients, in VASP (173 atoms): 2,774 s on 16 vCPUs (Intel Xeon)."]}